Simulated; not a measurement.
{"defect": "As in place of Ga (an antisite)", "place": "9.1 Å into the GaAs from interface 2, the (001) interface of In₀.₅Ga₀.₅P under GaAs", "stack": "In₀.₅Ga₀.₅P on GaAs(001)", "series": ["As on the Ga site of GaAs in a stack of In₀.₅Ga₀.₅P on GaAs(001), by its depth at interface 1, the (001) interface of GaAs under In₀.₅Ga₀.₅P"], "model": "The clean cell has 192 atoms and is 11.3 × 11.3 Å in the plane. It repeats 18 Å of GaAs and 16 Å of In₀.₅Ga₀.₅P, with no vacuum. The cell is a coherent (001) superlattice of 18 Å of GaAs and 16 Å of In₀.₅Ga₀.₅P, with GaAs's r²SCAN lattice constant in the plane (a = 5.668 Å). The In₀.₅Ga₀.₅P is compressed by 0.2%. An alloy is ordered, so that each site's four neighbours have their sublattice's mean composition, and its band edges differ somewhat from a random one's. Both interfaces have Ga–P bonds. It was built from the ideal lattices, and r²SCAN relaxed its atoms and its period.", "method": "Plane-wave PAW DFT in our DFT code, with waves that fade out about a cutoff of 510 eV and end at 561, the one k-point (¼, ¼, ¼) and 0.01 eV of Gaussian smearing. The meta-GGA r²SCAN and the screened hybrid HSE06 each relaxed all the atoms, at a fixed lattice. The learned potential PET-MAD, which knows no charge, relaxed 46 starts near this site and proposed 16 forms. Rough neutral single points, and then the relaxed states' orbitals, suggested which charges could be stable with the Fermi level between about -0.2 and 1.5 eV on HSE06's scale below. No charge past ±4 was tried, nor past ±2 in a cell that differs from the clean one only by an O atom or an added H. r²SCAN relaxed the likeliest forms, and some that were built by rule, with the charge +2, +1, 0, −1 or −2. In each charge that it held, it also relaxed any new form among the lowest two that another learned potential found from those forms and 32 or more distortions. That search had two rounds, whose starts and forms are counted together, repeats included. The second had more and other distortions, and handed up to twice as many forms to r²SCAN. HSE06 relaxed the lowest of them and further starts, with the charge +2, +1, 0, −1 or −2. Each charge's lowest state was then solved again, in every functional, with a free spin and a search for lower electronic states. A charge counts only if it stays at the defect. Its periodic images are removed by this study's own solution of Komsa and Pasquarello's model, with a Gaussian charge and a fitted dipole between layers of calculated permittivity, lined up at the far atoms. As a check, HSE06 relaxed each state again in a cell of twice the area, without that search. A layer's band edges are calculated apart, in the same functional on a k-mesh, and lined up by the potential at its inner atoms. They are the bulk material's, and lack a thin layer's confinement, though a monolayer's are those of the lone sheet. A crystal's have r²SCAN's shift from spin–orbit coupling, which nothing else has, and a glass's lie in the tails of its bands. No energy has vibrations or temperature.", "known_errors": "Against 10 measured levels of dangling bonds at Si and SiC under SiO₂, HSE06 was 0.58 eV off on average (28% of the gap). That failed our check, as it did no better between like cases than predicting no change. On Si its +1/0 levels were on average 0.31 eV too low (28%), and its 0/−1 levels 0.13 eV too high (12%). On SiC those of a C adatom over a second-layer C, which may not be the measured centre, were 2.01 eV too high (62%). Against 46 measured levels of main-group defects in bulk crystals, placed in the middle of such stacks' channels, HSE06 gave a value for 43, and was 0.13 eV off on average (7% of the gap). That missed our marks, but beat predicting no change between like cases. Against 24 measured levels of transition metals placed likewise, HSE06 was 0.18 eV off on average (13% of the gap). That passed our check. Against 7 measured valence offsets of heterojunctions, HSE06 was 0.12 eV off on average (23% of their size). That missed our marks, but beat predicting no change between like cases. HSE06's isotropic hyperfine couplings were a median of 22% from 9 measured ones. That missed our marks, but beat predicting no change between like cases. A 4×4 k-mesh moved r²SCAN's formation energies of seven defects by up to 0.03 eV (about 1%) in a stack on Si that is 12 Å wide, and a Si vacancy's by 0.18 eV (about 5%) in one of 11 Å. The search for forms had one round unless the method says two, and it can miss a lower one, above all in a glass. After one round, a harder search put some charge over 0.1 eV lower in r²SCAN in 18 of 70 random defects, by 0.55 eV on average (19% of those formation energies) and up to 1.3. After two, a third round did so in 8 of 50 others, by 0.47 eV on average (23% of those formation energies) and up to 1.0. A state with fewer than two unpaired electrons had our DFT code's light search for lower electronic states, and its standard one lowered none of 180 such states. In 139 defects, VASP's r²SCAN levels on the same structures differed by 0.02 eV on average (0.8% of the first layer's HSE06 gap).", "notes": ["At a level outside the gap of GaAs, one of the two charges would in time give its carrier to those bands. It stays at the defect here, since this thin cell's gap is wider or its own atoms hold it."], "conventions": "Edges, levels and orbitals count from each functional's own valence edge of GaAs, where that layer comes nearest to the defect. A formation energy has the Fermi level there, and exchanges atoms with grey As and α-Ga. A solid element has its r²SCAN structure, with rVV10 for As, a dense k-mesh, and no spin unless it's Cr, Mn, Fe, Co or Ni. A hybrid's energy for a metal is a doubtful zero, as the program often warned there of an unstable state, and its search lowered Co and Ni by 0.1 to 0.3 eV an atom. Atoms keep their numbers in the clean stack. The near atoms' places count from the defect's centre, with z across the layers. Each is at its periodic image nearest that, so a bond may cross the cell's edge. An IAO charge is an atom's charge in our DFT code's intrinsic atomic orbitals. A distortion includes any shift of whole layers against each other, which so small a cell can exaggerate.", "the_site_in_the_clean_stack_in_HSE06": {"atoms": [{"atom": "Ga54", "bonds_angstrom": ["As 2.457", "As 2.457", "As 2.457", "As 2.457"], "bond_angles_degrees": [109.4, 109.5, 109.5, 109.5, 109.5, 109.5], "iao_charge": 0.08}]}, "band_edges_eV": {"HSE06": {"GaAs": {"valence": 0.0, "conduction": 1.25}, "In₀.₅Ga₀.₅P": {"valence": -0.36, "conduction": 1.4}}, "HISS": {"GaAs": {"valence": 0.0, "conduction": 1.62}, "In₀.₅Ga₀.₅P": {"valence": -0.39, "conduction": 1.76}}, "TASK": {"GaAs": {"valence": 0.0, "conduction": 1.56}, "In₀.₅Ga₀.₅P": {"valence": -0.33, "conduction": 1.78}}, "r²SCAN": {"GaAs": {"valence": 0.0, "conduction": 0.85}, "In₀.₅Ga₀.₅P": {"valence": -0.31, "conduction": 1.05}}, "G₀W₀ from HSE06, in the bulk crystal, on HSE06's scale, with no like correction to the defect's levels": {"known_error": "G₀W₀'s edges aren't shown to be better than the hybrids'. It has no vertex terms or vibrations, its gap of Si is 1.41 eV, or 26% over the 1.12 measured at room temperature, and a start from r²SCAN made seven crystals' gaps 6 to 15% narrower.", "GaAs": {"valence": -0.58, "conduction": 0.91}, "In₀.₅Ga₀.₅P": {"valence": -0.95, "conduction": 1.03}}}, "lowest held charges as the Fermi level rises through the gap of GaAs": {"HSE06": ["+2", "+1", "0"], "HISS": ["+2", "+1", "0"], "TASK": ["+2", "+1", "0"], "r²SCAN": ["+2", "+1", "0"]}, "charge_transition_levels": [{"charges": "+2/+1", "eV": {"HSE06": 0.34, "HISS": 0.52, "TASK": 0.27, "r²SCAN": 0.08}, "against GaAs": {"in the gap": ["HSE06", "HISS", "TASK", "r²SCAN"]}, "in_HSE06": {"both_charges_can_be_the_lowest": true, "mass_weighted_distortion_angstrom_root_u": 1.9, "from the edges of GaAs, eV": {"over_valence": 0.34, "under_conduction": 0.91}, "from the edges of In₀.₅Ga₀.₅P, eV": {"over_valence": 0.7, "under_conduction": 1.06}, "at the fixed atoms of charge +2": {"vertical_level_eV": 0.51, "relaxation_energy_eV": 0.17}, "at the fixed atoms of charge +1": {"vertical_level_eV": 0.18, "relaxation_energy_eV": 0.16}, "eV in a cell of twice the area": 0.37}}, {"charges": "+1/0", "eV": {"HSE06": 0.7, "HISS": 0.91, "TASK": 0.68, "r²SCAN": 0.46}, "against GaAs": {"in the gap": ["HSE06", "HISS", "TASK", "r²SCAN"]}, "in_HSE06": {"both_charges_can_be_the_lowest": true, "mass_weighted_distortion_angstrom_root_u": 1.6, "from the edges of GaAs, eV": {"over_valence": 0.7, "under_conduction": 0.55}, "from the edges of In₀.₅Ga₀.₅P, eV": {"over_valence": 1.06, "under_conduction": 0.7}, "at the fixed atoms of charge +1": {"vertical_level_eV": 0.82, "relaxation_energy_eV": 0.12}, "at the fixed atoms of charge 0": {"vertical_level_eV": 0.58, "relaxation_energy_eV": 0.12}, "eV in a cell of twice the area": 0.74}}, {"charges": "0/−1", "eV": {"HSE06": 1.62, "HISS": 1.86, "TASK": 1.59, "r²SCAN": 1.39}, "against GaAs": {"over the conduction edge": ["HSE06", "HISS", "TASK", "r²SCAN"]}, "in_HSE06": {"both_charges_can_be_the_lowest": true, "mass_weighted_distortion_angstrom_root_u": 9.9, "note": "The two charges differ in their bonds, so the distortion and any relaxation energy include that rebonding, which may have a barrier.", "from the edges of GaAs, eV": {"over_valence": 1.62, "under_conduction": -0.38}, "from the edges of In₀.₅Ga₀.₅P, eV": {"over_valence": 1.98, "under_conduction": -0.22}, "at the fixed atoms of charge −1": {"vertical_level_eV": 1.1, "relaxation_energy_eV": 0.52}, "eV in a cell of twice the area": 1.67}}], "U = E(q+1) + E(q−1) − 2E(q), in eV, by q": {"+1": {"HSE06": 0.36, "HISS": 0.39, "TASK": 0.41, "r²SCAN": 0.38}, "0": {"HSE06": 0.92, "HISS": 0.95, "TASK": 0.91, "r²SCAN": 0.94}, "−1": {"r²SCAN": -0.05}}, "charge_states": [{"charge": "+2", "formation_energy_eV": {"HSE06": 1.49, "HISS": 1.36, "r²SCAN": 1.9}, "in_HSE06": {"net_spin_moment_mu_B": 0, "atoms": [{"atom": "As193", "bonds_angstrom": {"As42": 2.474, "As45": 2.474, "As62": 2.475, "As57": 2.475}, "bond_angles_degrees": [108.8, 109.5, 109.6, 109.6, 109.6, 109.8], "iao_charge": 0.3}], "new_bonds_angstrom": {"As42–As193": 2.47, "As45–As193": 2.47, "As57–As193": 2.48, "As62–As193": 2.48}, "largest_move_of_a_host_atom_angstrom": {"within 5 Å": 0.07, "beyond": 0.04}, "localised_orbitals": [{"eV": 0.48, "spin": "both", "filling": 0.0, "share_on_the_near_atoms": 0.72, "largest_shares": {"As45": 0.13, "As42": 0.13, "As193": 0.12, "As57": 0.1}}], "included_correction_for_periodic_images_eV": 0.11, "near_atoms_angstrom": {"As193": [0.0, 0.0, 0.04], "As45": [1.42, -1.42, -1.4], "As42": [-1.43, 1.42, -1.4], "As62": [1.43, 1.43, 1.46], "As57": [-1.44, -1.43, 1.47], "Ga36": [2.85, 0.06, -2.84], "Ga37": [-0.06, -2.85, -2.84], "Ga34": [-2.86, -0.06, -2.84], "Ga38": [0.06, 2.85, -2.84], "Ga51": [2.85, -2.85, 0.09], "Ga50": [-2.86, 2.85, 0.09], "Ga52": [2.86, 2.86, -0.02], "Ga49": [-2.86, -2.86, -0.02], "Ga68": [2.85, -0.05, 2.91], "Ga69": [0.05, -2.85, 2.91], "Ga66": [-2.86, 0.06, 2.91], "Ga70": [-0.06, 2.86, 2.91]}}, "change of HSE06's formation energy in a cell of twice the area, eV": -0.01}, {"charge": "+1", "formation_energy_eV": {"HSE06": 1.83, "HISS": 1.87, "r²SCAN": 1.97}, "in_HSE06": {"net_spin_moment_mu_B": 1, "atoms": [{"atom": "As193", "bonds_angstrom": {"As57": 2.521, "As62": 2.522, "As45": 2.558, "As42": 2.558}, "bond_angles_degrees": [108.1, 109.4, 109.4, 109.5, 109.5, 110.9], "iao_charge": 0.22}], "new_bonds_angstrom": {"As42–As193": 2.56, "As45–As193": 2.56, "As57–As193": 2.52, "As62–As193": 2.52}, "largest_move_of_a_host_atom_angstrom": {"within 5 Å": 0.11, "beyond": 0.03}, "hirshfeld_spins": {"As42": 0.17, "As45": 0.17, "As62": 0.11, "As57": 0.11}, "hyperfine_couplings_MHz": [{"atom": "As193", "isotope": "As-75", "isotropic": 2755.1, "principal_values": [2739.4, 2762.0, 2764.0]}, {"atom": "As42", "isotope": "As-75", "isotropic": 250.7, "principal_values": [186.3, 188.1, 377.6]}, {"atom": "As45", "isotope": "As-75", "isotropic": 250.3, "principal_values": [186.0, 187.9, 377.1]}, {"atom": "As62", "isotope": "As-75", "isotropic": 81.6, "principal_values": [39.4, 40.4, 165.0]}], "localised_orbitals": [{"eV": 0.21, "spin": "up", "filling": 1.0, "share_on_the_near_atoms": 0.73, "largest_shares": {"As42": 0.15, "As45": 0.15, "As193": 0.12, "As57": 0.1}}, {"eV": 0.8, "spin": "down", "filling": 0.0, "share_on_the_near_atoms": 0.71, "largest_shares": {"As42": 0.14, "As45": 0.14, "As193": 0.11, "As62": 0.1}}], "included_correction_for_periodic_images_eV": 0.02, "near_atoms_angstrom": {"As193": [0.0, 0.0, 0.02], "As62": [1.44, 1.44, 1.5], "As57": [-1.45, -1.45, 1.5], "As42": [-1.49, 1.49, -1.43], "As45": [1.49, -1.49, -1.43], "Ga52": [2.84, 2.84, 0.0], "Ga36": [2.85, 0.02, -2.83], "Ga38": [0.02, 2.85, -2.84], "Ga34": [-2.86, -0.02, -2.83], "Ga49": [-2.85, -2.85, 0.0], "Ga37": [-0.02, -2.86, -2.84], "Ga50": [-2.87, 2.87, 0.06], "Ga51": [2.87, -2.87, 0.06], "Ga68": [2.85, -0.04, 2.9], "Ga70": [-0.04, 2.85, 2.9], "Ga66": [-2.86, 0.04, 2.9], "Ga69": [0.04, -2.86, 2.9]}}, "change of HSE06's formation energy in a cell of twice the area, eV": 0.02}, {"charge": "0", "formation_energy_eV": {"HSE06": 2.53, "HISS": 2.78, "r²SCAN": 2.43}, "in_HSE06": {"net_spin_moment_mu_B": 0, "atoms": [{"atom": "As193", "bonds_angstrom": {"As57": 2.56, "As62": 2.561, "As42": 2.615, "As45": 2.615}, "bond_angles_degrees": [106.3, 109.3, 109.4, 109.4, 109.5, 112.8], "iao_charge": 0.17}], "new_bonds_angstrom": {"As42–As193": 2.61, "As45–As193": 2.62, "As57–As193": 2.56, "As62–As193": 2.56}, "largest_move_of_a_host_atom_angstrom": {"within 5 Å": 0.18, "beyond": 0.04}, "localised_orbitals": [{"eV": 0.6, "spin": "both", "filling": 1.0, "share_on_the_near_atoms": 0.73, "largest_shares": {"As42": 0.15, "As45": 0.15, "As193": 0.11, "As62": 0.09}}], "included_correction_for_periodic_images_eV": 0.0, "near_atoms_angstrom": {"As193": [0.0, 0.0, 0.0], "As57": [-1.45, -1.45, 1.53], "As62": [1.45, 1.45, 1.54], "As42": [-1.54, 1.54, -1.45], "As45": [1.54, -1.54, -1.45], "Ga52": [2.83, 2.83, 0.03], "Ga49": [-2.83, -2.83, 0.03], "Ga36": [2.86, -0.02, -2.83], "Ga34": [-2.86, 0.02, -2.83], "Ga38": [-0.02, 2.86, -2.83], "Ga37": [0.02, -2.86, -2.83], "Ga68": [2.85, -0.02, 2.9], "Ga66": [-2.85, 0.02, 2.9], "Ga69": [0.02, -2.85, 2.9], "Ga70": [-0.02, 2.85, 2.9], "Ga51": [2.88, -2.88, 0.04], "Ga50": [-2.88, 2.88, 0.04]}}, "change of HSE06's formation energy in a cell of twice the area, eV": 0.06, "higher_forms_without_the_electronic_search": {"r²SCAN": [{"eV_higher": 0.37, "net_spin_moment_mu_B": 0, "new_bonds_angstrom": {"As42–As193": 2.46, "As45–As193": 2.46, "As62–As193": 2.46}}]}}, {"charge": "−1", "formation_energy_eV": {"HSE06": 4.16, "HISS": 4.63, "r²SCAN": 3.83}, "in_HSE06": {"net_spin_moment_mu_B": 1, "atoms": [{"atom": "As193", "bonds_angstrom": {"As62": 2.504, "As42": 2.516, "As45": 2.518}, "bond_angles_degrees": [118.3, 118.4, 121.2], "iao_charge": 0.04}], "new_bonds_angstrom": {"As42–As193": 2.52, "As45–As193": 2.52, "As62–As193": 2.5}, "largest_move_of_a_host_atom_angstrom": {"within 5 Å": 0.26, "beyond": 0.06}, "hirshfeld_spins": {"As193": 0.33, "As45": 0.09, "As42": 0.09, "As62": 0.08}, "hyperfine_couplings_MHz": [{"atom": "As193", "isotope": "As-75", "isotropic": 1088.5, "principal_values": [957.8, 961.7, 1346.1]}, {"atom": "As45", "isotope": "As-75", "isotropic": 136.7, "principal_values": [107.7, 109.0, 193.5]}, {"atom": "As42", "isotope": "As-75", "isotropic": 134.1, "principal_values": [105.5, 106.9, 190.0]}, {"atom": "As57", "isotope": "As-75", "isotropic": 142.5, "principal_values": [134.7, 134.9, 157.8]}], "localised_orbitals": [{"eV": 0.16, "spin": "up", "filling": 1.0, "share_on_the_near_atoms": 0.69, "largest_shares": {"As193": 0.21, "As57": 0.14, "As42": 0.08, "As45": 0.08}}, {"eV": 0.35, "spin": "down", "filling": 1.0, "share_on_the_near_atoms": 0.72, "largest_shares": {"As193": 0.21, "As45": 0.1, "As42": 0.1, "As57": 0.1}}, {"eV": 1.12, "spin": "up", "filling": 1.0, "share_on_the_near_atoms": 0.7, "largest_shares": {"As193": 0.24, "As45": 0.11, "As42": 0.11, "As62": 0.09}}], "included_correction_for_periodic_images_eV": 0.05, "near_atoms_angstrom": {"As193": [0.6, 0.6, -0.59], "As57": [-1.25, -1.26, 1.33], "As42": [-1.56, 1.54, -1.46], "As45": [1.53, -1.57, -1.46], "As62": [1.5, 1.5, 1.57], "Ga49": [-2.75, -2.75, 0.14], "Ga66": [-2.78, -0.09, 2.82], "Ga69": [-0.09, -2.78, 2.82], "Ga36": [2.86, -0.03, -2.82], "Ga38": [-0.03, 2.87, -2.82], "Ga34": [-2.88, -0.02, -2.81], "Ga37": [-0.02, -2.88, -2.81], "Ga52": [2.86, 2.86, 0.06], "Ga68": [2.84, -0.04, 2.91], "Ga50": [-2.9, 2.85, 0.08], "Ga51": [2.85, -2.9, 0.08], "Ga70": [-0.04, 2.84, 2.92]}}, "change of HSE06's formation energy in a cell of twice the area, eV": 0.1, "higher_forms_without_the_electronic_search": {"r²SCAN": [{"eV_higher": 0.13, "net_spin_moment_mu_B": 1, "new_bonds_angstrom": {"As45–As193": 2.54, "As57–As193": 2.5, "As62–As193": 2.51}}]}}], "to_add_to_HSE06's_formation_energies_eV": {"with Ga from GaAs that is in equilibrium with the element As": -0.93, "with As from GaAs that is in equilibrium with the element Ga": 0.93}, "HSE06's levels beyond that range, without the electronic search, eV": {"−1/−2": 1.69}, "agreement_of_the_functionals": {"formation_energies_of_one_sign": "4 of 4"}, "run_times": ["r²SCAN relaxation in our DFT code (192 atoms): 93 s on 16 vCPUs (AMD EPYC).", "search of the defect's forms with the learned potential PET-MAD, 2 runs (192 atoms): 83 to 92 s each on 16 vCPUs (Intel Xeon).", "r²SCAN single point with a search for lower states in our DFT code (192 atoms): 129 s on 32 vCPUs (AMD EPYC).", "r²SCAN rough single points on the proposed forms in our DFT code, 3 runs (192 atoms): 229 to 268 s each on 16 vCPUs (AMD EPYC 9755, Intel Xeon 6975P-C).", "r²SCAN relaxation in our DFT code, 29 runs (192 atoms): 11 to 30 s each on one H100.", "relaxations with a learned potential, and not DFT, 10 runs (192 atoms): 5 to 10 s each on one shared H100.", "r²SCAN single point with a search for lower states in our DFT code, 6 runs (192 atoms): 14 to 25 s each on one H100.", "HSE06 relaxation in our DFT code (192 atoms): 200 s on 32 vCPUs (AMD EPYC).", "HSE06 single point with a search for lower states in our DFT code (192 atoms): 57 s on one H200.", "HSE06 relaxation in our DFT code, 10 runs (192 to 384 atoms): 18 to 131 s each on one H100.", "HSE06 single point with a search for lower states in our DFT code, 9 runs (192 atoms): 50 to 58 s each on one H100.", "HISS single point with a search for lower states in our DFT code, 4 runs (192 atoms): 66 to 68 s each on one H100.", "HISS single point with a search for lower states in our DFT code (192 atoms): 77 s on one H200.", "TASK single point with a search for lower states in our DFT code, 4 runs (192 atoms): 14 to 19 s each on one H100.", "TASK single point with a search for lower states in our DFT code (192 atoms): 100 s on 32 vCPUs (AMD EPYC)."]}